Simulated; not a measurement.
{"material": "amorphous Sn₇₁Zn₂₂Ga₇ oxide", "family": "amorphous oxide semiconductors", "design": {"base": "Sn", "second": "Zn", "second_percent": 22, "third": "Ga", "third_percent": 7, "fourth": null, "fourth_percent": 0}, "nominal_atomic_percent": {"Ga": 2.55, "O": 63.57, "Sn": 25.87, "Zn": 8.01}, "method": "One cell of this glass, which learned potentials quenched from the melt and DFT then relaxed. One cell's values scatter about the glass's. Springs kept the hot anions from pairing. So fast a quench leaves more disorder than a real glass has, and the composition may really crystallise or unmix. VASP then calculated the cells in r²SCAN+rVV10 at one k-point, without spin. A cell counts as relaxed if no force is over 0.15 eV/Å. A learned potential proposes how the ions follow a strain or a field, and directions in which it slides are pinned. That can leave one cell's modulus a fifth too high. The moduli are Voigt's averages, an upper bound. Neighbours are counted within 1.32 times the cation's usual distance to its three nearest anions, and their means are over the cations. The mean bond length averages each kind of bond's median. The formation energy is from the elements' crystals and molecules, whose runs had their own cutoff and k-meshes, with no correction. The electrons' responses are plain r²SCAN's. ε∞ is from our DFT code, by perturbation theory on a 3×3×3 mesh, with the cells as VASP had relaxed them. The ions' part of κ is VASP's, with Born charges from a finite field at one k-point. The spectrum is VASP's, of independent electrons on a 3×3×3 mesh, with the empty bands raised by HSE06's shift. Tauc's line is fitted where α is 30,000 to 200,000 per cm, and no gap is given where it ends well below the cells' lowest transitions. The index is at 633 nm, from our DFT code's ε∞, with that spectrum's dispersion.", "check_against_measurements": {"summary": "Against measurements on dense films and bulk glasses of oxides and oxynitrides, this method's mean error, and its root-mean-square error in a change, were: density 1% low and 5% (45 cases); Young's modulus 18% low and 21% (29 cases); index 1% high and 3% (34 cases); dielectric constant κ 3% low and 37% (76 cases); Tauc gap 13% low and 23% (31 cases, and 1 with no value). Over amorphous materials of all sorts, they were 1% high and 2% for 50 bond lengths, and 1% high and 13% for 53 coordination numbers. No formation energy or thermal conductivity was compared. Those cases had ε∞ from VASP's finite field at one k-point, so the index and κ with our DFT code's ε∞ haven't been compared with measurements.", "properties": {"density": {"bar": "met", "least_change_taken_as_resolved": "12%"}, "Young's modulus": {"bar": "missed, with an error in a change of 21% (23% among films), against a bar of 11% and 64% for predicting no change", "least_change_taken_as_resolved": "26%"}, "refractive index": {"bar": "missed, with an error in a change of 4.1% among films, against a bar of 3.5% and 19% for predicting no change", "least_change_taken_as_resolved": "7%"}, "dielectric constant κ": {"bar": "missed, with an error in a change of 37% (45% among films), against a bar of 15% and 90% for predicting no change", "least_change_taken_as_resolved": "57%"}, "mean bond length": {"bar": "missed, with an error in a change of 2.7% among films, against a bar of 2% and 22% for predicting no change", "least_change_taken_as_resolved": "4%"}, "mean coordination number": {"bar": "missed, with an error in a change of 13% (15% among films), against a bar of 10% and 69% for predicting no change", "least_change_taken_as_resolved": "17%"}}}, "atoms_in_the_cell": {"Ga": 2, "O": 63, "Sn": 26, "Zn": 8}, "density_g_per_cm3": 6.356, "youngs_modulus_gpa": 130.708, "mean_coordination": 5.528, "mean_bond_length_angstrom": 2.049, "formation_energy_ev_per_atom": -1.735, "static_dielectric_constant": 14.831, "refractive_index": 2.106, "bulk_modulus_gpa": 115.521, "shear_modulus_gpa": 49.834, "electronic_dielectric_constant": 4.224, "hse06_gap_between_levels_at_gamma_ev": 2.457, "failures": [], "structure_from_the_learned_potential": {"cubic_cell_side_angstrom": 10.767, "positions_angstrom": {"Ga": [[4.344, 9.881, 5.052], [7.796, 3.054, 1.647]], "O": [[0.239, 6.439, 4.106], [1.171, 3.865, 3.058], [3.84, 9.708, 3.139], [3.672, 0.837, 7.376], [2.178, 4.706, 0.07], [9.002, 4.342, 1.137], [9.13, 9.752, 2.823], [6.092, 5.752, 4.678], [2.947, 9.675, 9.082], [4.629, 5.058, 9.779], [9.595, 6.398, 10.679], [6.149, 7.683, 1.651], [0.462, 10.056, 9.538], [8.804, 10.504, 8.122], [5.685, 2.639, 3.39], [10.212, 2.874, 6.082], [0.075, 0.027, 6.39], [5.331, 0.648, 5.249], [0.396, 1.842, 8.226], [4.109, 2.97, 1.055], [8.608, 7.202, 2.54], [0.63, 2.728, 0.75], [0.11, 8.632, 0.847], [4.945, 3.4, 6.346], [1.316, 8.162, 7.025], [8.421, 0.115, 5.383], [0.93, 6.189, 1.726], [1.421, 5.18, 6.08], [2.018, 7.243, 9.593], [9.584, 8.375, 5.65], [4.639, 10.73, 0.359], [2.624, 1.628, 9.835], [8.46, 2.112, 3.097], [8.001, 2.151, 8.618], [9.894, 5.577, 7.056], [4.587, 7.694, 9.462], [6.666, 4.607, 1.864], [5.166, 2.37, 9.066], [6.761, 7.832, 7.391], [1.658, 0.017, 1.091], [3.989, 6.251, 6.99], [0.841, 9.029, 3.629], [6.145, 10.377, 8.866], [6.878, 1.812, 0.598], [2.188, 2.589, 5.695], [2.393, 3.92, 8.15], [4.02, 5.771, 2.072], [10.253, 4.369, 9.265], [9.315, 7.877, 8.441], [7.774, 9.349, 10.643], [3.15, 7.985, 1.122], [7.19, 6.604, 10.015], [7.458, 2.342, 6.085], [6.439, 0.111, 2.747], [0.279, 0.919, 3.602], [3.134, 7.121, 4.142], [5.65, 8.492, 4.412], [4.293, 8.777, 6.588], [2.554, 10.645, 5.141], [9.483, 0.931, 0.172], [3.271, 1.499, 2.981], [7.3, 4.898, 7.892], [3.528, 4.368, 4.319]], "Sn": [[2.053, 5.613, 3.408], [5.482, 7.169, 5.93], [5.079, 1.286, 1.735], [3.556, 3.422, 9.879], [8.784, 5.883, 8.767], [9.103, 1.402, 6.979], [10.093, 10.05, 4.585], [6.406, 8.374, 9.403], [3.119, 7.936, 7.98], [7.769, 6.139, 1.127], [1.87, 9.069, 10.722], [10.513, 7.683, 2.522], [6.439, 3.17, 7.665], [3.5, 6.319, 0.001], [4.275, 0.448, 9.221], [7.759, 0.562, 9.899], [0.414, 3.943, 7.531], [2.059, 10.642, 3.11], [5.26, 4.621, 3.292], [3.284, 4.441, 6.397], [7.022, 1.275, 4.353], [0.133, 4.732, 0.445], [0.182, 6.884, 6.013], [0.646, 1.194, 10.236], [4.446, 7.84, 2.756], [1.854, 0.927, 6.77]], "Zn": [[7.314, 9.142, 2.312], [0.512, 2.76, 4.442], [9.548, 8.489, 10.285], [2.3, 2.825, 1.843], [9.585, 0.787, 2.1], [8.231, 8.963, 6.969], [10.69, 9.344, 7.861], [4.009, 2.039, 4.86]]}}, "structure_relaxed_by_dft": {"cubic_cell_side_angstrom": 10.751, "positions_angstrom": {"Ga": [[4.342, 9.865, 5.044], [7.78, 3.05, 1.655]], "O": [[0.237, 6.439, 4.098], [1.158, 3.865, 3.056], [3.844, 9.698, 3.123], [3.68, 0.814, 7.346], [2.169, 4.701, 0.065], [8.992, 4.337, 1.15], [9.128, 9.725, 2.824], [6.071, 5.725, 4.674], [2.943, 9.662, 9.051], [4.635, 5.051, 9.778], [9.582, 6.395, 10.665], [6.135, 7.653, 1.633], [0.463, 10.048, 9.516], [8.781, 10.497, 8.115], [5.698, 2.632, 3.381], [10.183, 2.883, 6.074], [0.073, 0.037, 6.381], [5.34, 0.64, 5.248], [0.386, 1.843, 8.215], [4.107, 2.96, 1.057], [8.59, 7.189, 2.536], [0.629, 2.727, 0.753], [0.125, 8.623, 0.846], [4.936, 3.386, 6.336], [1.317, 8.15, 7.013], [8.41, 0.101, 5.377], [0.93, 6.182, 1.721], [1.42, 5.183, 6.069], [2.01, 7.225, 9.572], [9.582, 8.37, 5.649], [4.618, 10.702, 0.354], [2.616, 1.623, 9.795], [8.46, 2.097, 3.1], [7.993, 2.162, 8.613], [9.88, 5.579, 7.052], [4.578, 7.687, 9.452], [6.647, 4.605, 1.858], [5.157, 2.369, 9.04], [6.756, 7.816, 7.373], [1.662, 0.027, 1.088], [3.988, 6.227, 6.987], [0.852, 9.016, 3.623], [6.135, 10.362, 8.851], [6.857, 1.808, 0.597], [2.173, 2.588, 5.707], [2.389, 3.926, 8.146], [4.002, 5.755, 2.071], [10.231, 4.356, 9.253], [9.279, 7.883, 8.434], [7.755, 9.338, 10.64], [3.142, 7.978, 1.122], [7.17, 6.582, 9.993], [7.451, 2.339, 6.074], [6.434, 0.098, 2.745], [0.28, 0.917, 3.597], [3.13, 7.118, 4.139], [5.656, 8.464, 4.394], [4.289, 8.754, 6.572], [2.544, 10.624, 5.136], [9.465, 0.93, 0.169], [3.275, 1.5, 2.99], [7.288, 4.906, 7.868], [3.512, 4.356, 4.312]], "Sn": [[2.046, 5.608, 3.403], [5.479, 7.15, 5.922], [5.067, 1.268, 1.737], [3.551, 3.418, 9.869], [8.773, 5.891, 8.751], [9.092, 1.404, 6.974], [10.09, 10.037, 4.58], [6.401, 8.361, 9.385], [3.114, 7.917, 7.962], [7.748, 6.132, 1.122], [1.876, 9.065, 10.7], [10.496, 7.679, 2.516], [6.435, 3.171, 7.649], [3.489, 6.311, 10.751], [4.27, 0.448, 9.198], [7.74, 0.567, 9.887], [0.415, 3.936, 7.522], [2.06, 10.626, 3.105], [5.24, 4.602, 3.281], [3.275, 4.427, 6.388], [7.02, 1.266, 4.347], [0.129, 4.728, 0.445], [0.183, 6.875, 6.003], [0.641, 1.199, 10.222], [4.442, 7.825, 2.746], [1.856, 0.917, 6.771]], "Zn": [[7.309, 9.111, 2.321], [0.496, 2.751, 4.43], [9.536, 8.504, 10.279], [2.297, 2.827, 1.851], [9.578, 0.78, 2.092], [8.201, 8.979, 6.93], [10.659, 9.325, 7.846], [4.009, 2.031, 4.863]]}}, "run_times": ["r²SCAN response to a field in our DFT code, 4 runs (99 to 101 atoms): 29 to 33 s each on one H100."]}